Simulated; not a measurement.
{"material": "amorphous In₉₄Hf₆ oxide", "family": "amorphous oxide semiconductors", "design": {"base": "In", "second": "Hf", "second_percent": 6, "third": null, "third_percent": 0, "fourth": null, "fourth_percent": 0}, "nominal_atomic_percent": {"Hf": 2.37, "In": 37.15, "O": 60.47}, "method": "One cell of this glass, which learned potentials quenched from the melt and DFT then relaxed. One cell's values scatter about the glass's. Springs kept the hot anions from pairing. So fast a quench leaves more disorder than a real glass has, and the composition may really crystallise or unmix. VASP then calculated the cells in r²SCAN+rVV10 at one k-point, without spin. A cell counts as relaxed if no force is over 0.15 eV/Å. A learned potential proposes how the ions follow a strain or a field, and directions in which it slides are pinned. That can leave one cell's modulus a fifth too high. The moduli are Voigt's averages, an upper bound. Neighbours are counted within 1.32 times the cation's usual distance to its three nearest anions, and their means are over the cations. The mean bond length averages each kind of bond's median. The formation energy is from the elements' crystals and molecules, whose runs had their own cutoff and k-meshes, with no correction. The electrons' responses are plain r²SCAN's. ε∞ is from our DFT code, by perturbation theory on a 3×3×3 mesh, with the cells as VASP had relaxed them. The ions' part of κ is VASP's, with Born charges from a finite field at one k-point. The spectrum is VASP's, of independent electrons on a 3×3×3 mesh, with the empty bands raised by HSE06's shift. Tauc's line is fitted where α is 30,000 to 200,000 per cm, and no gap is given where it ends well below the cells' lowest transitions. The index is at 633 nm, from our DFT code's ε∞, with that spectrum's dispersion.", "check_against_measurements": {"summary": "Against measurements on dense films and bulk glasses of oxides and oxynitrides, this method's mean error, and its root-mean-square error in a change, were: density 1% low and 5% (45 cases); Young's modulus 18% low and 21% (29 cases); index 1% high and 3% (34 cases); dielectric constant κ 3% low and 37% (76 cases); Tauc gap 13% low and 23% (31 cases, and 1 with no value). Over amorphous materials of all sorts, they were 1% high and 2% for 50 bond lengths, and 1% high and 13% for 53 coordination numbers. No formation energy or thermal conductivity was compared. Those cases had ε∞ from VASP's finite field at one k-point, so the index and κ with our DFT code's ε∞ haven't been compared with measurements.", "properties": {"density": {"bar": "met", "least_change_taken_as_resolved": "12%"}, "Young's modulus": {"bar": "missed, with an error in a change of 21% (23% among films), against a bar of 11% and 64% for predicting no change", "least_change_taken_as_resolved": "26%"}, "refractive index": {"bar": "missed, with an error in a change of 4.1% among films, against a bar of 3.5% and 19% for predicting no change", "least_change_taken_as_resolved": "7%"}, "dielectric constant κ": {"bar": "missed, with an error in a change of 37% (45% among films), against a bar of 15% and 90% for predicting no change", "least_change_taken_as_resolved": "57%"}, "mean bond length": {"bar": "missed, with an error in a change of 2.7% among films, against a bar of 2% and 22% for predicting no change", "least_change_taken_as_resolved": "4%"}, "mean coordination number": {"bar": "missed, with an error in a change of 13% (15% among films), against a bar of 10% and 69% for predicting no change", "least_change_taken_as_resolved": "17%"}}}, "atoms_in_the_cell": {"Hf": 3, "In": 36, "O": 60}, "density_g_per_cm3": 7.087, "youngs_modulus_gpa": 113.69, "mean_coordination": 5.615, "mean_bond_length_angstrom": 2.161, "formation_energy_ev_per_atom": -1.946, "static_dielectric_constant": 15.538, "refractive_index": 2.179, "bulk_modulus_gpa": 121.103, "shear_modulus_gpa": 42.31, "electronic_dielectric_constant": 4.478, "hse06_gap_between_levels_at_gamma_ev": 2.239, "failures": [], "structure_from_the_learned_potential": {"cubic_cell_side_angstrom": 10.979, "positions_angstrom": {"Hf": [[6.979, 10.253, 10.122], [10.698, 3.069, 5.623], [0.092, 2.989, 8.77]], "In": [[3.467, 8.736, 4.476], [8.79, 8.192, 4.257], [9.489, 8.126, 10.835], [4.715, 0.037, 7.431], [1.188, 6.033, 9.43], [9.35, 8.362, 7.522], [8.937, 5.397, 9.25], [10.92, 10.941, 5.583], [4.018, 10.883, 1.615], [8.408, 5.621, 2.278], [3.855, 5.84, 7.161], [5.544, 5.875, 3.804], [4.22, 3.314, 1.534], [6.417, 10.459, 4.792], [2.888, 2.892, 7.404], [2.427, 4.057, 3.942], [2.851, 0.767, 4.463], [1.802, 8.745, 7.127], [0.661, 6.687, 4.511], [5.213, 2.829, 9.646], [2.484, 0.3, 9.946], [5.428, 3.103, 5.912], [7.755, 2.83, 3.554], [6.233, 7.91, 7.083], [6.172, 8.269, 1.635], [5.813, 5.847, 10.525], [7.865, 2.535, 0.05], [3.999, 8.453, 9.581], [1.254, 1.696, 2.005], [8.416, 5.309, 6.005], [0.051, 5.11, 1.197], [8.756, 10.67, 2.391], [10.124, 0.181, 10.357], [3.083, 6.891, 1.687], [0.547, 9.432, 2.028], [7.968, 1.812, 7.538]], "O": [[1.257, 3.734, 2.1], [0.77, 1.387, 9.855], [5.765, 10.175, 0.767], [7.222, 9.193, 3.247], [3.346, 2.356, 3.207], [7.682, 6.306, 4.192], [3.864, 1.539, 6.086], [3.056, 1.565, 0.687], [3.743, 5.145, 2.705], [3.802, 1.482, 8.816], [10.579, 0.552, 1.56], [0.853, 4.675, 5.089], [7.583, 0.848, 3.617], [9.205, 6.103, 0.374], [0.208, 9.4, 10.853], [7.236, 4.355, 9.916], [5.949, 3.754, 3.95], [10.724, 4.433, 10.155], [9.936, 4.12, 7.394], [6.691, 1.248, 9.199], [0.951, 2.18, 7.092], [3.013, 9.941, 8.313], [2.564, 7.186, 8.407], [9.188, 3.892, 4.574], [4.572, 7.387, 0.316], [8.605, 3.54, 1.767], [10.366, 6.141, 2.903], [1.502, 6.425, 0.443], [9.966, 7.115, 5.699], [9.514, 1.414, 6.178], [2.405, 7.272, 5.695], [4.739, 3.889, 7.877], [1.766, 7.927, 3.046], [10.943, 9.639, 7.232], [3.082, 9.671, 0.115], [4.288, 4.422, 10.74], [8.232, 0.418, 0.418], [5.387, 6.405, 5.841], [10.133, 9.865, 4.02], [4.929, 9.334, 6.011], [9.485, 8.691, 1.906], [7.335, 8.278, 10.801], [5.188, 6.837, 8.65], [10.328, 7.068, 9.02], [9.247, 2.092, 9.344], [4.518, 10.585, 3.666], [2.008, 10.093, 5.431], [7.308, 3.604, 6.647], [5.729, 9.551, 8.669], [3.509, 4.245, 5.728], [0.79, 1.732, 4.413], [6.379, 0.945, 6.361], [1.772, 4.264, 8.53], [7.798, 9.007, 6.09], [5.868, 2.339, 0.699], [8.809, 9.779, 9.206], [2.064, 10.788, 2.621], [7.995, 6.614, 7.673], [6.464, 6.088, 1.71], [4.617, 7.711, 3.074]]}}, "structure_relaxed_by_dft": {"cubic_cell_side_angstrom": 10.967, "positions_angstrom": {"Hf": [[6.967, 10.252, 10.092], [10.692, 3.071, 5.603], [0.088, 2.99, 8.764]], "In": [[3.465, 8.716, 4.478], [8.785, 8.178, 4.25], [9.476, 8.11, 10.812], [4.708, 0.04, 7.426], [1.186, 6.037, 9.425], [9.331, 8.352, 7.512], [8.928, 5.379, 9.231], [10.909, 10.928, 5.573], [4.026, 10.869, 1.617], [8.396, 5.626, 2.281], [3.839, 5.826, 7.159], [5.529, 5.871, 3.796], [4.259, 3.314, 1.557], [6.409, 10.44, 4.781], [2.889, 2.881, 7.409], [2.423, 4.058, 3.94], [2.85, 0.763, 4.457], [1.791, 8.745, 7.131], [0.661, 6.687, 4.517], [5.215, 2.831, 9.643], [2.482, 0.3, 9.949], [5.419, 3.097, 5.889], [7.755, 2.825, 3.55], [6.219, 7.896, 7.072], [6.17, 8.256, 1.626], [5.821, 5.854, 10.501], [7.874, 2.537, 0.06], [3.988, 8.442, 9.574], [1.257, 1.695, 2.002], [8.406, 5.309, 5.999], [0.042, 5.103, 1.204], [8.748, 10.653, 2.381], [10.115, 0.175, 10.338], [3.079, 6.892, 1.677], [0.561, 9.411, 2.012], [7.952, 1.81, 7.517]], "O": [[1.233, 3.731, 2.123], [0.768, 1.39, 9.841], [5.759, 10.159, 0.747], [7.215, 9.18, 3.238], [3.352, 2.359, 3.21], [7.663, 6.305, 4.196], [3.851, 1.533, 6.085], [3.063, 1.574, 0.691], [3.732, 5.146, 2.702], [3.802, 1.481, 8.823], [10.568, 0.554, 1.551], [0.852, 4.681, 5.098], [7.587, 0.845, 3.619], [9.184, 6.087, 0.369], [0.22, 9.388, 10.825], [7.227, 4.335, 9.899], [5.939, 3.747, 3.914], [10.724, 4.42, 10.154], [9.915, 4.112, 7.391], [6.67, 1.225, 9.176], [0.947, 2.181, 7.083], [3.001, 9.942, 8.315], [2.556, 7.192, 8.407], [9.185, 3.897, 4.561], [4.567, 7.378, 0.312], [8.62, 3.542, 1.766], [10.352, 6.148, 2.912], [1.481, 6.434, 0.454], [9.954, 7.108, 5.71], [9.502, 1.417, 6.163], [2.395, 7.261, 5.702], [4.745, 3.878, 7.868], [1.768, 7.92, 3.052], [10.919, 9.64, 7.233], [3.071, 9.652, 0.136], [4.302, 4.421, 10.749], [8.223, 0.413, 0.412], [5.358, 6.407, 5.824], [10.131, 9.842, 4.012], [4.915, 9.323, 6.009], [9.474, 8.68, 1.888], [7.318, 8.243, 10.768], [5.176, 6.817, 8.631], [10.315, 7.059, 9.0], [9.23, 2.089, 9.325], [4.523, 10.574, 3.662], [2.002, 10.077, 5.432], [7.297, 3.604, 6.616], [5.712, 9.531, 8.656], [3.505, 4.238, 5.72], [0.786, 1.734, 4.4], [6.371, 0.944, 6.342], [1.774, 4.276, 8.508], [7.786, 9.002, 6.077], [5.886, 2.32, 0.712], [8.793, 9.758, 9.189], [2.064, 10.774, 2.62], [7.973, 6.604, 7.669], [6.45, 6.068, 1.71], [4.613, 7.712, 3.064]]}}, "run_times": ["r²SCAN response to a field in our DFT code, 4 runs (99 to 101 atoms): 33 to 40 s each on one H100."]}